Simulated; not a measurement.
{"formula": "MgZnGa3", "space_group": "P2_1/m", "property": "plasma frequency and Fermi velocity", "method": {"name": "r²SCAN", "program": "The DFT code and BoltzTraP2 26.3.1", "known_error": "In our tests on 28 metals, its plasma frequencies missed the measured ones by 13% in the median and were mostly too high, most of all in the magnets Fe and FeSn, at 1.7 and 2.6 times the measured."}, "notes": ["BoltzTraP2 interpolated the bands from 2321 irreducible k-points. The sums over the Fermi surface are at 300 K, without spin–orbit coupling. The plasma frequency is Drude's, unscreened. All electrons are taken to have one mean free path λ, which isn't calculated. Correlations that make electrons heavier are left out."], "caution": "The crystal's structure or ground state is in some doubt; see the notes after the results.", "values": {"plasma_frequency_eV": 7.08, "rms_fermi_velocity_1e5_m_per_s": 10.3, "resistivity_times_mean_free_path_1e-16_ohm_m2": 10.5, "lowest_plasma_frequency_eV": 6.23, "highest_plasma_frequency_eV": 8.07, "resistivity_times_mean_free_path_along_best_axis_1e-16_ohm_m2": 8.4, "resistivity_times_mean_free_path_along_worst_axis_1e-16_ohm_m2": 12.9}, "structure": {"cell": {"a": 5.898, "b": 5.428, "c": 5.599, "beta": 83.68}, "sites": [["Mg", "2e", 0.1127, 0.25, 0.1128], ["Zn", "2e", 0.9539, 0.25, 0.6279], ["Ga", "2e", 0.6186, 0.25, 0.9471], ["Ga", "4f", 0.3235, 0.5011, 0.6499]], "relaxed_in": "r²SCAN", "starting_structure": "a calculated one from the Alexandria database"}, "ground_state": {"method": "r²SCAN", "program": "dft", "energy_above_hull_meV_per_atom": 87, "magnetic_order": "none"}, "notes_on_the_results": {"notes": ["The plasma frequency is 8.07 eV along b, 6.81 along [101] and 6.23 at 3° from [10−1], with a root mean square of 7.08. On their own k-mesh, these sums have 0.32 states per eV and atom at the Fermi level.", "The resistivity times λ is 8.40 × 10⁻¹⁶ Ω m² along b, 11.4 at 3° from [101] and 12.9 along [10−1], with a harmonic mean of 10.5.", "The remaining notes are on the crystal's structure and ground state.", "The crystal's relaxation moved far from the starting structure."]}, "run_times": {"this_property": ["r²SCAN single point with band energies, 7 runs (10 atoms, 250 k-points): from 7 s (bands at 320 k-points) to 44 s (bands at 2,321 k-points) on 16 vCPUs (AMD EPYC), summing to 2.2 min.", "BoltzTraP2, band interpolation and Boltzmann transport, 4 runs (10 atoms, 8 bands): from 14 s (329 irreducible k-points) to 32 s (2,321 irreducible k-points) on 4 vCPUs (Intel Xeon), summing to 77 s.", "Together these used 41 vCPU-minutes."]}}